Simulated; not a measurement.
{"formula": "ScPdZn3", "space_group": "Pm-3m", "property": "optical response and colour of a metal", "method": {"name": "r²SCAN", "program": "dft", "known_error": "In our tests on 21 metals, its reflectance near 633 nm missed the measured one by 4 percentage points in the median, but by 19 to 28 in copper, TiN and AuAl₂, and in an earlier test by 38 in VN."}, "notes": ["The spectrum is that of independent particles, without local fields or spin–orbit coupling. The free electrons' damping isn't calculated, but taken as 0.1 eV. The transitions between bands are smeared by 0.1 eV, and their lifetimes, which would smooth peaks and dips, are left out.", "A reflectance is a flat surface's at normal incidence, and the colour is that of its mirror reflection in daylight. They and ε are means over polarisations. The film is free-standing and has that mean ε, and the sunlight is AM1.5G. The sphere is far smaller than the wavelength, and a value for a range is a mean over photon energy. The dip is the lowest clear local minimum from 390 to 750 nm, and its place is only rough.", "The lowest plasmon is taken as the first energy at which ε₁ rises through zero with an ε₂ under 2, or under 5 if that zero is sharp. The strongest peak of energy loss can lie far higher. Over 8 eV ε₁ often grazes zero, so the plasmon can be many eV wide, and another zero could have counted. Its energy hasn't been tested against measurement."], "structure": {"cell": {"a": 6.223}, "sites": [["Sc", "3c", 0, 0.5, 0.5], ["Pd", "3d", 0.5, 0, 0], ["Zn", "1b", 0.5, 0.5, 0.5], ["Zn", "8g", 0.218, 0.218, 0.218]], "relaxed_in": "r²SCAN", "starting_structure": "a calculated one from the Alexandria database"}, "values": {"unscreened_plasma_energy_of_free_electrons_eV": 3.08, "lowest_plasmon_eV": 12.72, "interband_onset_eV": null, "reflectance_percent": {"450 nm": 40, "550 nm": 51, "633 nm": 66, "650 nm": 68}, "permittivity_at_633_nm": {"ε1": -9.4, "ε2": 10}, "dip_in_reflectance": {"wavelength_nm": 430, "reflectance_percent": 36}, "interband_ε2": {"0.5 eV": 133, "0.75 eV": 70, "1 eV": 47, "1.25 eV": 36, "1.5 eV": 19, "2 eV": 9.6, "3 eV": 9.0, "5 eV": 7.8}, "plasmonic_quality_−ε1/ε2_at_633_nm": 0.91, "colour_CIELAB": {"L*": 78, "a*": 5, "b*": 15, "C*": 15}, "sunlight_absorbed_by_an_opaque_piece_percent": 35, "daylight_through_a_10_nm_film_percent": 41, "absorption_of_a_small_sphere_in_water_um2_per_um3": {"400 to 700 nm": 26, "700 to 1350 nm": 4.0}, "mean_interband_ε2_from_800_to_2500_nm": 56}, "ground_state": {"method": "r²SCAN", "program": "dft", "energy_above_hull_meV_per_atom": 8, "magnetic_order": "none"}, "notes_on_the_results": {"notes": ["The mean ε₁ first rises through zero at 2.80 eV, but with an ε₂ of 7.7 that is too damped to count as a plasmon. The lowest zero that is sharp, or has little loss, is the plasmon at 12.72 eV.", "Up to 8 eV, the mean ε₂ of the transitions between bands has a local peak of 13 at 3.6 eV. It is already over 1 at 0.3 eV, the lowest energy that is looked at, so no onset is given. A clear window, in which it stays under 1 just above the plasmon, is looked for only where the plasmon lies under 5 eV.", "Between 0.5 and 5 eV, a small sphere of it in water absorbs with its most prominent peak at 2.74 eV, where its cross-section for each volume is 33 μm² per μm³ and ε is −0.71 + 7.9i. By 5 eV that cross-section has risen further, to 62. The sphere's plasmon needs ε₁ near −3.5 and a small ε₂."]}, "run_times": {"this_property": ["r²SCAN single point with independent-particle optics (15 atoms, 256 k-points, 203 bands, k·p interpolation between the k-points): 1.7 min on 4 vCPUs (AMD EPYC)."]}}